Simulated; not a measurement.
{"formula": "Cs3CuCd2Br9", "space_group": "P-3m1", "property": "magnetic ground state among collinear orders", "method": {"name": "r²SCAN+rVV10", "program": "dft", "known_error": "On oxides and halides that come out as metals without a U in our tests, it told rightly whether a magnet has a net moment or is an antiferromagnet in 25 of 44, and gave moments to 32 of 38 that have no magnetic order. Its competing phases and elements may have used any of our builds. Put on one zero, their energies agreed within 0.13 meV per atom in nine of ten, but about one magnetic run in fifty ended in another state."}, "notes": ["The moments are spins alone, and a site's is that within a sphere whose radius is about 0.4 of its atom's shortest bond.", "A label such as Br2 counts that element's sites, in the structure's order.", "Without a U, r²SCAN+rVV10 can turn an insulating oxide or halide with moments into a metal.", "r²SCAN+rVV10 can give a metal moments that are too large, or that the real one lacks, and can choose the wrong order."], "caution": "Some of these results are doubtful; see the notes after them.", "structure": {"cell": {"a": 7.61, "c": 9.35}, "sites": [["Cs", "1a", 0, 0, 0], ["Cs", "2d", "1/3", "2/3", 0.3338], ["Cu", "1b", 0, 0, 0.5], ["Cd", "2d", "1/3", "2/3", 0.8234], ["Br", "3e", 0.5, 0, 0], ["Br", "6i", 0.1607, 0.8393, 0.6587]], "relaxed_in": "r²SCAN+rVV10", "starting_structure": "a calculated one from the Alexandria database"}, "values": {"magnetic_order": "antiferromagnetic", "kind_of_order_is_decided_in_this_method": false, "net_moment_μB_per_formula_unit": 0.0, "site_moments_μB": {"Cu": [0.45, -0.45], "Br2": [0.06, -0.06]}, "list_of_orders": [{"order": "parallel spins", "energy_meV_per_magnetic_atom": 0}, {"order": "the ground state's order (spins opposed in none of the Cu–Cu pairs at 7.61 Å and all at 9.35 Å)", "energy_meV_per_magnetic_atom": 2.6}, {"order": "spins opposed in 1/3 of the Cu–Cu pairs at 7.61 Å and none at 9.35 Å", "energy_meV_per_magnetic_atom": 18.3}, {"order": "spins opposed in 2/3 of the Cu–Cu pairs at 7.61 Å and none at 9.35 Å", "energy_meV_per_magnetic_atom": 47}]}, "ground_state": {"method": "r²SCAN+rVV10", "program": "dft", "energy_above_hull_meV_per_atom": 36}, "notes_on_the_results": {"notes": ["By their coarse meshes of k-points, the list's energies can be several meV off.", "The magnetic order is undecided, since the lowest states are too close to rank with confidence. One of them has a net moment of 1.0 μB per formula unit, and the values are for another. Spins are parallel out to 7.61 Å, and opposed in all of the Cu–Cu pairs at 9.35 Å and in all at 12.06 Å. The spins form alternating (001) layers, 9.3 Å apart. With its spins parallel, the net moment is 1.00 μB per formula unit, which counts the spin outside the spheres too.", "This is the lowest state found from eight collinear starts. The list's distances and energies, per Cu, are from rougher runs with fewer k-points, on the structure relaxed from parallel spins. With the full k-points, and relaxed only where that promised a gain, this state lies 0.6 meV per Cu below parallel spins. Relaxing this order promised next to no gain, so its structure is the one to which the parallel start relaxed. The list leaves out further states, from +48 up.", "The Cu ions lie on a symmetry axis and, by a rough count from the net moment, may have their d level partly filled. Uniform strains that split it led to no clearly lower state, but no run started from a Jahn–Teller distortion that alternates from ion to ion. So r²SCAN+rVV10 could have missed a gap that needs such a distortion, or an order of the orbitals or charges.", "The ground state's Fermi level lies about 0.2 eV below a gap of about 0.9 eV, with 2 holes between them for every 30 atoms."]}}